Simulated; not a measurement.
{"formula": "Ag2SO3", "space_group": "P2_1/c", "property": "Bader charges", "method": {"name": "r²SCAN, with Bader's analysis of the density", "program": "our DFT code", "known_error": "In our tests on over 100 crystals, our DFT code's and VASP's mean charges of an element differed by 0.01 e in the median, and by about 0.3 e at most, in perchlorates, where our DFT code's match a calculation with all the electrons."}, "notes": ["A Bader charge is not an oxidation state: in a salt it's usually smaller, and in an alloy it also counts how the atoms share the space.", "Our own script averages the atoms' charges, and gives any maximum of the density on a bond between two like atoms of a non-metal or metalloid to those atoms.", "The remaining notes are on the crystal's structure and ground state.", "r²SCAN puts Cu's and Ag's filled d levels too high, so such a compound's gap is typically 0.8 to 1.5 eV too narrow, and can close."], "values": {"mean_charges_e": {"Ag": 0.64, "S": 2.71, "O": -1.33}, "mean_basin_volumes_Å3": {"Ag": 19.3, "S": 8.9, "O": 13.5}}, "structure": {"cell": {"a": 4.603, "b": 8.01, "c": 10.276, "beta": 111.88}, "sites": [["Ag", "4e", 0.069, 0.0217, 0.2027], ["Ag", "4e", 0.3652, 0.1129, 0.5641], ["S", "4e", 0.313, 0.7076, 0.6201], ["O", "4e", 0.1644, 0.6238, 0.1281], ["O", "4e", 0.3086, 0.6944, 0.4721], ["O", "4e", 0.3462, 0.2196, 0.784]], "relaxed_in": "r²SCAN", "starting_structure": "a measured one from the Crystallography Open Database"}, "ground_state": {"method": "r²SCAN", "program": "our DFT code", "energy_above_hull_meV_per_atom": 97, "magnetic_order": "none"}, "run_times": {"this_property": ["Our DFT code, r²SCAN single point with Bader charges (24 atoms, 108 k-points): 13 s on 16 vCPUs (AMD EPYC)."]}}